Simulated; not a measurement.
{"formula": "La5Rh2Ge5", "space_group": "C2/m", "property": "plasma frequency and Fermi velocity", "method": {"name": "r²SCAN", "program": "The DFT code and BoltzTraP2 26.3.1", "known_error": "In our tests on 28 metals, its plasma frequencies missed the measured ones by 13% in the median and were mostly too high, most of all in the magnets Fe and FeSn, at 1.7 and 2.6 times the measured."}, "notes": ["BoltzTraP2 interpolated the bands from 518 irreducible k-points. The sums over the Fermi surface are at 300 K, without spin–orbit coupling. The plasma frequency is Drude's, unscreened. All electrons are taken to have one mean free path λ, which isn't calculated. Correlations that make electrons heavier are left out."], "structure": {"cell": {"a": 15.634, "b": 4.305, "c": 11.366, "beta": 128.65}, "sites": [["La", "2a", 0, 0, 0], ["La", "4i", 0.299, 0, 0.4111], ["La", "4i", 0.376, 0, 0.1878], ["Rh", "4i", 0.3872, 0, 0.7314], ["Ge", "2c", 0, 0, 0.5], ["Ge", "4i", 0.0571, 0, 0.3209], ["Ge", "4i", 0.302, 0, 0.8603]], "relaxed_in": "r²SCAN", "starting_structure": "a calculated one from the Alexandria database"}, "values": {"plasma_frequency_eV": 2.29, "rms_fermi_velocity_1e5_m_per_s": 3.3, "resistivity_times_mean_free_path_1e-16_ohm_m2": 33.5, "lowest_plasma_frequency_eV": 1.65, "highest_plasma_frequency_eV": 2.88, "resistivity_times_mean_free_path_along_best_axis_1e-16_ohm_m2": 22.5, "resistivity_times_mean_free_path_along_worst_axis_1e-16_ohm_m2": 56.2}, "ground_state": {"method": "r²SCAN", "program": "dft", "energy_above_hull_meV_per_atom": 97, "magnetic_order": "none"}, "notes_on_the_results": {"notes": ["The plasma frequency is 2.88 eV along b, 2.19 at 20° from the normal to the ab plane and 1.65 at 20° from a, with a root mean square of 2.29. On their own k-mesh, these sums have 0.46 states per eV and atom at the Fermi level.", "The resistivity times λ is 22.5 × 10⁻¹⁶ Ω m² along b, 36.6 at 19° from [101] and 56.2 at 3° from [10−1], with a harmonic mean of 33.5."]}, "run_times": {"this_property": ["r²SCAN single point with band energies, 5 runs (12 atoms, 180 k-points): from 13 s (bands at 85 k-points) to 33 s (bands at 320 k-points) on 16 vCPUs, summing to 1.9 min.", "BoltzTraP2, band interpolation and Boltzmann transport, 3 runs (12 atoms, 9 bands): from 4 s (85 irreducible k-points) to 4 s (518 irreducible k-points) on 4 vCPUs (AMD EPYC), summing to 12 s.", "Together these used 31 vCPU-minutes."]}}